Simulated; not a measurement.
{"formula": "Y3Pt2Au", "space_group": "P4/mmm", "property": "Mössbauer parameters", "of": {"nucleus": "197Au"}, "method": {"name": "r²SCAN", "program": "dft", "known_error": "Those of linear gold(I) were 11 to 38% too small, and those of square-planar gold(III) up to 1.9 mm/s off, most of all where the measured one is near zero."}, "notes": ["Spin–orbit coupling is left out, which can move the gradients at and beside Pt and Au. In our tests it moved some heavy elements' by next to nothing, and Bi's in Bi₂Se₃ by over half.", "The line was fitted to shifts from −1.47 to +2.45 mm/s, so one outside that range may be further off."], "values": {"sites": {"Au": {"isomer_shift_mm_per_s": null, "quadrupole_splitting_mm_per_s": 0.38, "Vzz_1e21_V_per_m2": 3.61, "asymmetry": 0, "Vzz_axis": "along c"}}}, "structure": {"cell": {"a": 3.508, "c": 10.608}, "sites": [["Y", "1a", 0, 0, 0], ["Y", "2g", 0, 0, 0.324], ["Pt", "2h", 0.5, 0.5, 0.1636], ["Au", "1d", 0.5, 0.5, 0.5]], "relaxed_in": "r²SCAN", "starting_structure": "a calculated one from the Alexandria database"}, "ground_state": {"method": "r²SCAN", "program": "dft", "energy_above_hull_meV_per_atom": 67, "magnetic_order": "none"}, "notes_on_the_results": {"notes": ["The parameters are for atoms at rest. Velocities are for the γ ray of 77.3 keV. The splitting has the sign of eQVzz, for the ground level's tabulated quadrupole moment Q of +547 mb (Stone, IAEA, INDC(NDS)-0833, 2021).", "At Au the isomer shift comes out as +6.06 mm/s.", "At Au, a coarser mesh of k-points changes the quadrupole splitting by 0.05 mm/s.", "By Löwdin's projections in the DFT code, Au's d orbitals hold 9.61 electrons, and dxy + dx²−y² − (dxz + dyz)/2 − dz² is 0.00, with z along the axis of Vzz. These counts move charge from anions to cations, so they compare only between sites with like neighbours, and to about 0.03 electron. A positive imbalance makes Vzz more positive, but uneven p orbitals, which aren't counted, often outweigh it.", "The isomer shift is against a source in Pt, from the density at the nucleus by a straight line that is fitted to the measured shifts of 12 sites. It misses those by nearly a fifth of their range, so the shift isn't given as a value."]}, "run_times": {"this_property": ["r²SCAN single point with electric field gradients (6 atoms, 3,240 k-points): 50 s on 4 vCPUs (Intel Xeon).", "r²SCAN single point with electric field gradients on a coarser k-mesh as a check (6 atoms, 1,352 k-points): 56 s on 4 vCPUs (Intel Xeon).", "r²SCAN single point (6 atoms, 726 k-points): 16 s on 4 vCPUs (Intel Xeon).", "Together these used 8.1 vCPU-minutes."]}}